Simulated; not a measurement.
{"formula": "CrO2", "space_group": "Pnma", "property": "surface energy and work function", "of": {"face": "(1 0 0)", "termination": "O, with Cr at 0.93 Å beneath it as cut"}, "method": {"name": "r²SCAN on a slab", "program": "dft", "known_error": "In our r²SCAN tests on four faces of Fe and Ni, work functions were 0.25 to 1.0 eV too low, and Fe's mean surface energy matched measurement; other magnets' are untested."}, "notes": ["The slab was started in the crystal's magnetic order, and no other was tried at the face.", "The surface stress is rough: in our test on one face of a metal, it went from 0.8 to 1.9 N/m with the mesh and the thickness.", "The moments are sizes, for each element's outermost atoms, however deep those lie. Each is within a sphere whose radius is about 0.4 of its atom's shortest bond, so a change in that bond at the face changes the value by that alone.", "The cut breaks 14.8 Cr–O (1.90 Å) bonds per nm², for the two new faces together.", "The slab's atoms weren't shaken in DFT, so any distortion that orders the orbitals at the face may have been missed. In our tests with a U on six faces whose ions have a choice of orbitals, shaking lowered two surface energies, by 12 and 23%.", "The slab is bare and stoichiometric. A learned potential (PET-OMat) chose its cut and starting positions, from which r²SCAN relaxed it. A reconstruction may have been missed, and no other thickness was tried.", "The remaining notes are on the crystal's structure and ground state.", "Without a U, r²SCAN can turn an insulating oxide or halide with moments into a metal.", "r²SCAN can give a metal moments that are too large, or that the real one lacks, and can choose the wrong order."], "caution": "Some of these results are doubtful; see the notes after them.", "structure": {"cell": {"a": 9.156, "b": 2.909, "c": 4.654}, "sites": [["Cr", "4c", 0.1386, 0.25, -0.022], ["O", "4c", 0.2767, 0.25, 0.6875], ["O", "4c", 0.4636, 0.25, 0.3017]], "relaxed_in": "r²SCAN", "starting_structure": "a calculated one from the Materials Project", "slab": {"atoms": 24, "thickness_A": 18.3, "surface_cell": {"a": 2.91, "b": 4.65, "gamma": 90.0}}}, "values": {"surface_energy_J_per_m2": 0.95, "work_function_eV": 6.54, "tensile_surface_stress_averaged_over_directions_N_per_m": 2.4, "outer_atoms_move_out_from_slab_middle_A": {"O": 0.04}, "moment_within_spheres_of_topmost_atoms_μB": {"Cr": 1.59}, "their_moment_within_spheres_in_the_crystal_μB": {"Cr": 1.8}}, "ground_state": {"method": "r²SCAN", "program": "dft", "energy_above_hull_meV_per_atom": 71, "magnetic_order": "ferromagnetic"}, "notes_on_the_results": {"notes": ["In r²SCAN+U (U = 1 eV on Cr) the crystal is a metal. Here it's relaxed and cut without the U, which our slabs keep only for closed shells, or for magnets with a clear gap. The slab's d or f electrons may still have settled in other orbitals than the crystal's, which isn't checked directly.", "The remaining notes are on the crystal's structure and ground state.", "The crystal lies 71 meV per atom above another structure of this formula, a measured one (COD 9007540) in space group P4_2/mnm."]}, "run_times": {"this_property": ["The learned potential PET-OMat, first guess at the structure, which DFT may not use (12 atoms): 7 s on 4 vCPUs (AMD EPYC).", "The learned potential PET-OMat, screening and relaxations of candidate slabs, 3 runs (at most 96 atoms): from 38 s (1 face) to 6.6 min (13 faces) on 16 vCPUs (AMD EPYC), summing to 8.6 min.", "r²SCAN relaxation in a fixed cell (36 atoms, 52 k-points, spin-polarised, cell with vacuum, 6 steps): 5 s on one H100 GPU.", "r²SCAN relaxation in a fixed cell (36 atoms, 52 k-points, spin-polarised, cell with vacuum, 8 steps): 3.4 min on 16 vCPUs (AMD EPYC).", "r²SCAN single point, 4 runs (spin-polarised): from 18 s (12 atoms, 1,596 k-points) to 2.9 min (36 atoms, 114 k-points, cell with vacuum) on 16 vCPUs, summing to 5.3 min.", "r²SCAN relaxation in a fixed cell (24 atoms, 104 k-points, spin-polarised, cell with vacuum, 6 steps): 43 s on 16 vCPUs (AMD EPYC).", "r²SCAN single point, 2 runs (spin-polarised): 26 s (12 atoms, 1,824 k-points) and 43 s (24 atoms, 228 k-points, cell with vacuum) on 16 vCPUs (AMD EPYC).", "Together these used 5.1 vCPU-hours and 5 s of an H100.", "These runs were for 3 cuts of its faces together."]}}